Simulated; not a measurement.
{"formula": "Sc4BBr2Cl3", "space_group": "C2/m", "property": "orbital make-up of the electronic states", "method": {"name": "r²SCAN, with Löwdin's projections of the states", "program": "our DFT code", "known_error": "In our tests on 61 crystals, our DFT code and VASP agreed within 0.05 eV on a centre and 1 point on a share nine times in ten, but another choice of orbitals often changes a share by 10 to 60% of itself, and typically moves a centre by 0.1 eV, or by 0.3 for an early metal's d and 0.7 for a metal's p."}, "notes": ["Our DFT code projects the states on free atoms' orbitals, made orthogonal by Löwdin's method, and our own script averages over energy, so counts and shares are approximate.", "A shell's centre is the mean energy of the middle 80% of its filled states, over all its element's atoms, and its marks are the means around their 10% and 90% points. Its count includes its share of the bonds, so a formally empty shell has one too.", "Energies are from the Fermi level, and states are counted down to −17 eV. A shell may have gaps between its marks, so its centre is a mean and needn't be a level. Weight in a distant band can pull a mark far out, and the centre too.", "Densities of states are of both spins, and are converged to about 5%, except beside narrow peaks and in dips. Those at the Fermi level are averaged over about 0.1 eV, so beside a steep edge they take in its tail.", "The rest of the states lies in shells that aren't named, such as most elements' outer s, or in no orbital, as between the atoms. Most metals' empty p shells aren't projected on, so their neighbours' counts and shares take in part of that weight.", "The d shell of Sc is wide enough to take in part of the neighbours' states, so its weight in the filled states and at the Fermi level can be too high.", "These states are calculated without spin–orbit coupling, which would split Br 4p."], "values": {"filled_shells": {"Sc 3d": {"electrons_per_atom": 1.7, "centre_eV": -2.72, "lower_mark_eV": -6.5, "upper_mark_eV": -0.2}, "B 2p": {"electrons_per_atom": 2.8, "centre_eV": -1.84, "lower_mark_eV": -2.9, "upper_mark_eV": -1.4}, "Br 4p": {"electrons_per_atom": 5.4, "centre_eV": -5.73, "lower_mark_eV": -7.0, "upper_mark_eV": -4.7}, "Cl 3p": {"electrons_per_atom": 5.5, "centre_eV": -6.03, "lower_mark_eV": -7.0, "upper_mark_eV": -5.0}}, "states_at_the_fermi_level_per_eV_per_atom": 0.4, "mean_states_per_eV_per_atom_in_ranges_from_the_fermi_level": {"−1.5 to 0 eV": 0.19, "−0.3 to 0 eV": 0.4, "0 to 0.3 eV": 0.39, "0 to 1.5 eV": 0.39}, "shares_at_the_fermi_level_percent": {"Sc 3d": 91, "Cl 3p": 2, "B 2p": 1, "Br 4p": 1, "the rest": 4}, "states_at_the_fermi_level_per_eV_per_atom_of_its_element": {"Sc 3d": 0.91, "B 2p": 0.052, "Br 4p": 0.024, "Cl 3p": 0.033}}, "structure": {"cell": {"a": 16.758, "b": 3.604, "c": 7.393, "beta": 102.26}, "sites": [["Sc", "4i", 0.1395, 0, 0.0759], ["Sc", "4i", 0.5003, 0, 0.2129], ["B", "2a", 0, 0, 0], ["Br", "4i", 0.3282, 0, 0.1778], ["Cl", "2c", 0, 0, 0.5], ["Cl", "4i", 0.3409, 0, 0.6729]], "relaxed_in": "r²SCAN", "starting_structure": "a calculated one from the Open Quantum Materials Database"}, "ground_state": {"method": "r²SCAN", "program": "our DFT code", "energy_above_hull_meV_per_atom": 5, "magnetic_order": "none"}, "notes_on_the_results": {"notes": ["Within 1.5 eV of the Fermi level the density of states, per eV and atom and averaged over about 0.1 eV, is highest (1.09) at the upper end of that range. Unaveraged, it is under 0.002, as in a gap or a very light band, from about −0.98 to −0.68 eV."]}, "run_times": {"this_property": ["Our DFT code, r²SCAN single point with density of states (10 atoms, 500 k-points, 3,249-point k-mesh for the density of states): 2.0 min on 16 vCPUs (Intel Xeon)."]}}